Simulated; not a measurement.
{"formula": "ZrTi2Ni2Pd2As4", "space_group": "Pm", "property": "relaxed structure and formation energy", "method": {"name": "r²SCAN", "program": "dft", "known_error": "On compounds other than oxides and halides in our tests, it missed measured formation enthalpies by 0.06 eV per atom and volumes by 1.6% on average. Its competing phases and elements may have used any of our builds. Put on one zero, their energies agreed within 0.13 meV per atom in nine of ten, but about one magnetic run in fifty ended in another state."}, "notes": ["A learned potential took the relaxation's first steps, and DFT finished it. No distortion of lower symmetry was looked for, except any that an order of spins or orbitals brings, so the crystal may be unstable against one.", "The hull is built from a list of measured and predicted phases of these elements, in the same method. Most of those were relaxed by a learned potential and then loosely by DFT, which in a few left the potential's cell as it was.", "In our tests the cohesive energies of 22 transition metals missed by 0.4 eV per atom on average, and a compound carries its elements' errors in proportion.", "The states at the Fermi level are averaged over about 0.1 eV.", "A label such as Ti1 counts that element's sites, in the structure's order.", "The formation energy is relative to ω-Zr (lower in r²SCAN than its usual form), ω-Ti (lower in r²SCAN than its usual form), ferromagnetic fcc Ni, fcc Pd (ferromagnetic in r²SCAN, unlike the real metal; the moments lower that metal by about 10 meV per Pd atom) and black As (not its usual form).", "Our list of phases has no other structure of this formula, so none was compared."], "values": {"formation_energy_eV_per_atom": -0.783, "energy_above_hull_meV_per_atom": 34, "cohesive_energy_eV_per_atom": 4.79, "band_gap_eV": 0.0, "states_at_fermi_level_per_eV_per_atom": 0.18, "unenhanced_sommerfeld_coefficient_mJ_per_K2_per_mol_of_atoms": 0.42, "density_g_per_cm3": 7.67, "volume_Å3_per_atom": 16.08, "magnetic_order": "none", "dimensions_of_bonding": 3, "is_polar": true, "nearest_neighbours_Å": {"Ni–As": 2.32, "Pd–As": 2.44, "Ti–As": 2.55, "Zr–As": 2.7}, "neighbours": {"Zr": "5 As (1 at 2.70, 2 at 2.75 and 2 at 2.79 Å), 3 Pd (1 at 2.91 and 2 at 2.95 Å), 3 Ni (2 at 2.94 and 1 at 3.05 Å) and 4 Ti (3 at 3.32 and 1 at 3.35 Å)", "Ti1": "5 As (2 at 2.55, 1 at 2.59 and 2 at 2.74 Å), 3 Pd (2 at 2.86 and 1 at 3.20 Å), 3 Ni (1 at 2.87 and 2 at 2.91 Å) and 2 Zr at 3.32 and 3.35 Å [1 more As at 3.63 Å]", "Ti2": "5 As (1 at 2.68, 2 at 2.71 and 2 at 2.76 Å), 3 Pd (1 at 2.85 and 2 at 2.86 Å), 3 Ni (2 at 2.98 and 1 at 3.03 Å) and 2 Zr at 3.32 Å", "Ni1": "4 As (3 at 2.32 and 1 at 2.40 Å), 2 Ni at 2.74 Å, 3 Ti (1 at 2.87 and 2 at 2.98 Å) and 1 Zr at 3.05 Å [NiAs₄ tetrahedron, angles 93 to 117°]", "Ni2": "4 As (2 at 2.36, 1 at 2.39 and 1 at 2.41 Å), 2 Ni at 2.74 Å, 3 Ti (2 at 2.91 and 1 at 3.03 Å) and 2 Zr at 2.94 Å [NiAs₄ tetrahedron, angles 95 to 119°]", "Pd1": "4 As (1 at 2.44, 2 at 2.55 and 1 at 2.73 Å), 2 Pd at 2.76 Å, 3 Ti (2 at 2.86 and 1 at 3.20 Å) and 1 Zr at 2.91 Å [PdAs₄ tetrahedron, uneven bonds, angles 95 to 118°]", "Pd2": "4 As (1 at 2.54, 2 at 2.55 and 1 at 2.78 Å), 2 Pd at 2.76 Å, 3 Ti (1 at 2.85 and 2 at 2.86 Å) and 2 Zr at 2.95 Å [PdAs₄ tetrahedron, angles 95 to 117°]", "As1": "3 Ni (2 at 2.36 and 1 at 2.40 Å), 1 Pd at 2.44 Å, 1 Zr at 2.70 Å and 2 Ti at 2.71 Å", "As2": "1 Ni at 2.32 Å, 3 Pd (2 at 2.55 and 1 at 2.73 Å) and 3 Ti (1 at 2.59 and 2 at 2.76 Å)", "As3": "1 Ni at 2.41 Å, 2 Ti at 2.55 Å, 3 Pd (2 at 2.55 and 1 at 2.78 Å) and 2 Zr at 2.79 Å", "As4": "3 Ni (2 at 2.32 and 1 at 2.39 Å), 1 Pd at 2.54 Å, 3 Ti (1 at 2.68 and 2 at 2.74 Å) and 2 Zr at 2.75 Å"}, "shortest_distances_of_other_pairs_Å": {"Zr–Zr": 3.76, "Ti–Ti": 3.76}, "lowest_mixture_of_other_formulas": [{"formula": "Ti3Ni4As4", "space_group": "Pm", "share_of_atoms": 0.333, "formation_energy_eV_per_atom": -0.76, "structure_is_from": "OQMD"}, {"formula": "Zr3Pd4As4", "space_group": "Pm", "share_of_atoms": 0.333, "formation_energy_eV_per_atom": -0.934, "structure_is_from": "OQMD"}, {"formula": "Ti3Ni2Pd2As4", "space_group": "Pm", "share_of_atoms": 0.333, "formation_energy_eV_per_atom": -0.757, "structure_is_from": "OQMD"}], "energy_above_that_mixture_meV_per_atom": 34}, "structure": {"cell": {"a": 6.358, "b": 3.758, "c": 7.407, "beta": 91.71}, "sites": [["Zr", "1a", 0, 0, 0], ["Ti", "1a", 0.5018, 0, 0.1364], ["Ti", "1b", 0.9278, 0.5, 0.6333], ["Ni", "1a", 0.6009, 0, 0.7602], ["Ni", "1b", 0.3214, 0.5, 0.8754], ["Pd", "1a", 0.0986, 0, 0.3857], ["Pd", "1b", 0.8134, 0.5, 0.2577], ["As", "1a", 0.2283, 0, 0.6984], ["As", "1a", 0.6794, 0, 0.4562], ["As", "1b", 0.2412, 0.5, 0.1912], ["As", "1b", 0.6937, 0.5, 0.9276]], "relaxed_in": "r²SCAN", "before_relaxation": {"source": "a calculated one from the Open Quantum Materials Database", "space_group": "Pm", "cell": {"a": 6.365, "b": 3.787, "c": 7.455, "beta": 91.49}, "sites": [["Zr", "1a", 0, 0, 0], ["Ti", "1a", 0.5004, 0, 0.1345], ["Ti", "1b", 0.9302, 0.5, 0.6355], ["Ni", "1a", 0.6051, 0, 0.7598], ["Ni", "1b", 0.3195, 0.5, 0.8768], ["Pd", "1a", 0.0998, 0, 0.3869], ["Pd", "1b", 0.8122, 0.5, 0.2593], ["As", "1a", 0.2311, 0, 0.698], ["As", "1a", 0.6767, 0, 0.4549], ["As", "1b", 0.241, 0.5, 0.1952], ["As", "1b", 0.694, 0.5, 0.9294]]}}, "notes_on_the_results": {"notes": ["Through its 5 As, Zr shares edges with 2 Zr, 4 Ti, 3 Ni and 3 Pd, and corners with 4 Ti, 5 Ni and 3 Pd. Through its 5 As, Ti1 shares edges with 2 Zr, 2 Ti, 3 Ni and 3 Pd, and corners with 4 Zr, 4 Ti (Ti–As–Ti 131 to 137°), 3 Ni and 5 Pd. Through its 5 As, Ti2 shares edges with 2 Zr, 2 Ti, 3 Ni and 3 Pd, and corners with 4 Ti (Ti–As–Ti 131 to 137°), 5 Ni and 3 Pd. Through its 4 As, Ni1 shares edges with 1 Zr, 3 Ti and 2 Ni, and corners with 3 Zr, 5 Ti, 2 Ni (Ni–As–Ni 108°) and 6 Pd. Through its 4 As, Ni2 shares edges with 2 Zr, 3 Ti and 2 Ni, and corners with 2 Zr, 3 Ti, 2 Ni (Ni–As–Ni 106°) and 6 Pd. Through its 4 As, Pd1 shares edges with 1 Zr, 3 Ti and 2 Pd, and corners with 3 Zr, 3 Ti, 6 Ni and 2 Pd (Pd–As–Pd 95°). Through its 4 As, Pd2 shares edges with 2 Zr, 3 Ti and 2 Pd, and corners with 5 Ti, 6 Ni and 2 Pd (Pd–As–Pd 95°).", "No lower state came from starting with parallel or opposed spins.", "It has no gap, as the valence and conduction bands overlap, by at least 0.29 eV."]}, "run_times": {"relaxation_and_ground_state": ["The learned potential PET-OMat, first guess at the structure, which DFT may not use (11 atoms): 10 s on 4 vCPUs (AMD EPYC).", "r²SCAN single point, 3 runs (11 atoms): from 12 s (192 k-points, light settings) to 24 s (54 k-points, spin-polarised) on 4 vCPUs, summing to 50 s.", "r²SCAN single point, 9 runs: from 11 s (11 atoms, 192 k-points, spin-polarised, light settings) to 47 s (22 atoms, 90 k-points, spin-polarised, light settings) on 16 vCPUs (AMD EPYC), summing to 3.7 min.", "r²SCAN relaxation (11 atoms, 210 k-points, 6 steps): 20 s on 16 vCPUs (AMD EPYC).", "r²SCAN single point with band energies, 3 runs (11 atoms, 252 k-points): from 14 s (bands at 36 k-points) to 47 s (bands at 1,166 k-points) on 16 vCPUs (AMD EPYC), summing to 94 s.", "r²SCAN single point with band energies (11 atoms, 252 k-points, bands at 10 k-points): 74 s on 4 vCPUs (Intel Xeon).", "Together these used 99 vCPU-minutes."]}}